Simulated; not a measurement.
{"formula": "NaYP4O12", "space_group": "P2_1/c", "property": "spin–orbit splittings at the band edges", "method": {"name": "r²SCAN with spin–orbit coupling", "program": "dft", "known_error": "In our tests on 11 semiconductors with no atom heavier than tellurium, r²SCAN's split-off energies were typically 5% under the measured ones (in Carrier and Wei, arXiv:cond-mat/0403409), while its gaps are usually too narrow, and its spin splittings have had only one test against measurement (Sakano et al., arXiv:1205.3005)."}, "notes": ["The bands, and so the gap, were made self-consistent with spin–orbit coupling, with no atom moved.", "The crystal has an inversion, which with time reversal keeps every level twofold, so no band's spins are split.", "Coordinates of k are in the reciprocal axes of the conventional cell.", "The remaining notes are on the crystal's structure and ground state.", "The gap in r²SCAN is typically 20 to 30% too narrow, by our tests."], "values": {"r²SCAN_gap_without_the_coupling_eV": 6.54, "r²SCAN_gap_with_the_coupling_eV": 6.54, "valence_top_at": "near k = (0.25, 0, −0.25)", "conduction_bottom_at": "Γ", "valence_spin_splitting_meV": 0, "valence_spin_splitting_coefficient_α_eV_Å": 0, "conduction_spin_splitting_meV": 0, "conduction_spin_splitting_coefficient_α_eV_Å": 0}, "structure": {"cell": {"a": 7.164, "b": 13.016, "c": 12.008, "beta": 125.96}, "sites": [["Na", "4e", 0.0617, 0.2226, 0.0621], ["Y", "4e", 0.4633, 0.2188, 0.9765], ["P", "4e", 0.0054, 0.6029, 0.2563], ["P", "4e", 0.1126, 0.6153, 0.7366], ["P", "4e", 0.3445, 0.6289, 0.1968], ["P", "4e", 0.4323, 0.0912, 0.7011], ["O", "4e", 0.0741, 0.5127, 0.7913], ["O", "4e", 0.0941, 0.6272, 0.1648], ["O", "4e", 0.0995, 0.1488, 0.8974], ["O", "4e", 0.1927, 0.6102, 0.4069], ["O", "4e", 0.2049, 0.167, 0.2965], ["O", "4e", 0.2213, 0.6891, 0.8528], ["O", "4e", 0.2926, 0.5808, 0.706], ["O", "4e", 0.3308, 0.7122, 0.1071], ["O", "4e", 0.346, 0.1631, 0.5839], ["O", "4e", 0.3524, 0.5216, 0.1353], ["O", "4e", 0.3647, 0.111, 0.7952], ["O", "4e", 0.4758, 0.1328, 0.1521]], "relaxed_in": "r²SCAN", "starting_structure": "a calculated one from the Materials Project"}, "ground_state": {"method": "r²SCAN", "program": "dft", "energy_above_hull_meV_per_atom": 0, "magnetic_order": "none"}, "notes_on_the_results": {"notes": ["Without the coupling, neither edge is a threefold level that lies clear of the other bands, so no split-off energy is given."]}, "run_times": {"this_property": ["r²SCAN+SOC single point with band energies (72 atoms, 12 k-points, with a search for the band edges over many further k-points): 50 s on 16 vCPUs (AMD EPYC)."]}}